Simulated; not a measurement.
{"title": "A matched pair for the selective deposition of Ru: Ru(EtCp)₂, with SiMe₃(NMe₂) as the inhibitor, on Cl-covered Cu and on SiOCH", "precursor": "Ru(EtCp)₂ [bis(ethylcyclopentadienyl)ruthenium]", "inhibitor": "SiMe₃(NMe₂) [(dimethylamino)trimethylsilane]", "co-reactant": "H₂ [hydrogen]", "series": ["Selective deposition: Ru(EtCp)₂ [bis(ethylcyclopentadienyl)ruthenium], after SiMe₃(NMe₂) [(dimethylamino)trimethylsilane], on two surfaces. The first is each member in turn, and the second is methylated amorphous SiO₂ (a model of SiOCH), with 2.8 Si–CH₃ and 1.4 OH per nm²"], "method": "Plane-wave PAW DFT, on periodic slabs. Learned potentials quenched any glass and proposed the poses and paths, and r²SCAN+rVV10 refined the lowest, so it gives the structures, bond lengths and charges. The other functionals' energies are single points on those structures, with hybrids only where the slab has a gap. A lower pose or path may exist, and only a few sorts of first reaction were searched. On a layer those were up to three sorts at what is left of the surface, and one attack on the inhibitor.", "known_errors": "Such calculations failed our test of whether they predict a measured selectivity. A kinetic rule, which we fixed beforehand, turned their energies into a call of growth on one surface, on the other, or with no selectivity. It was right for 22 of 50 published cases (44%), where always saying “no selectivity” is right for 25. Of the 25 selective cases it got 6 and had 3 backwards, and it called 9 of the other 25 selective. Where all the functionals agreed it was right for 19 of 38. On 24 further cases it got 11, as does that same guess. This tests the slabs, the energies and that rule together, and says nothing of any one energy's accuracy. The simpler comparisons of rates that are given here weren't tested themselves, and neither they nor the methods' agreement should be read as a forecast of whether or where a film grows. Each surface is one small, ideal patch, which is taken to stay as it is. A rate is that of the most reactive site that was found, however scarce, so a face with few such sites can seem as reactive as one with many. Steps, grain boundaries, dirt, later reactions, the precursor's decomposition in the gas and the growth of nuclei are left out, so a ratio of first steps' rates isn't a film's selectivity. This method's transition states missed our check against measurements: r²SCAN+rVV10 put 18 of 19, mostly of small molecules on silicon and metals, lower against the gas than experiments do, and was off by 0.38 eV on average (76% of their mean size, or 3.7 decades in a rate at 250 °C), and rev-vdW-DF2 by 0.30 eV (59%). A second check judged r²SCAN+rVV10's mean errors by pass marks that we fixed beforehand. Its measurements are mostly of small molecules, and its desorptions mostly of weakly bound ones, near 200 K. The 55 free-energy barriers to desorption from metals were 22% off, mostly too high, which passes, but is no better than guessing one value for all (rev-vdW-DF2 was 30% off, mostly too low, and misses). Without Au and Ag r²SCAN+rVV10's error is 32%, which would miss. The 31 on bare oxides and graphite were 18% off, which passes (rev-vdW-DF2 was 29% off, and misses). The 20 prefactors of desorption were 1.5 decades off, mostly too high, which only just passes, but is no better than guessing one value for all. The 16 free-energy barriers to a first reaction on metals were 26% off, mostly too low, which misses (rev-vdW-DF2 was 26% off, mostly too low, and misses). The 14 free-energy barriers to a layer's decomposition on metals were 51% off, mostly too high, which misses, and is no better than guessing one value for all (rev-vdW-DF2 was 50% off, and misses). The worst was four times too high, in a perfect layer that left its fragments no free site, and 3 more layers gave no value. The 10 chances that a precursor reacts at a collision were 4.2 decades off, too high in 8, which misses, and is no better than guessing one value for all (rev-vdW-DF2 was 4.0 decades off, too high in 8, and misses). About half of those references are our estimates from the dose that saturates a face, whereas the calculation is for its best site. The 12 chances that H₂ or CH₄ reacts at a collision with a metal were 1.6 decades off, too high in 12, which passes (rev-vdW-DF2 was 1.0 decades off, too high in 10, and passes). The 43 full layers' densities were 27% off, which misses. On metals the outcome was right for 42 of 43 molecules that react on heating, and 18 of 27 that leave whole, which misses. Another 5 of its slowest cases hadn't ended. No rate was checked for a precursor of Mo, Ru or Hf, on a native oxide, or for any precursor on a layer. The SiOCH slab may not be in its lowest form. ", "definitions": "Energies are electronic ones, in eV, with no zero-point term. A binding energy, a top and a reaction energy count from the surface and the molecule apart, and are negative where they lie lower. A reaction's top is its highest saddle, or what stands in for one, and its products may lie higher still. Its barrier is that top above the whole molecule's bound state, as it's given. No barrier was searched between that state and the gas or a path's start, so the desorption barrier is taken as the binding's size. A reaction's values are those of the site where its path was followed, and its product may lie lower at another. A table of the fastest reaction's rates takes each method's own fastest at each temperature. But on a layer each reaction's way in from the gas was followed too, and gives the top where it's the harder step. A layer's loss counts from the intact layer, with any co-reactant apart. It's that of one of the better-held molecules, so a weaker one may go sooner, and the last ones later. A method that has no value for it is given r²SCAN+rVV10's in the fates. Those and the uptakes are a freshly dosed layer's, before any co-reactant. A star marks what is bound to the surface, and ·H a molecule or ligand that has taken up a hydrogen.", "rates": {"about": "Rates are by transition-state theory, from each named method's energies on r²SCAN+rVV10's structures, with a value for each temperature. The spread is the range of the methods' logarithms. rev-vdW-DF2 and optB88-vdW are close kin, so their agreement shows little. Gases are ideal, with their translation, rigid rotation, symmetry number and spin. Calculated vibrations are r²SCAN+rVV10's harmonic ones, of the whole molecule and of the surface's light atoms that it engages. A small imaginary one counts as real, and any under 50 cm⁻¹ is raised to that. Estimated vibrations come from a rule of ours, which turns a gas's rigid motions into soft vibrations and is fitted to calculated ones, so their prefactors are only typical ones. On 919 calculated states, most of them outside that fit, it misses the free energy's thermal part by 12% on average (about 13-fold in a rate at 280 °C), and by far more with bulky ligands, so it's shifted to match a like calculated state where there is one. For a bulky precursor that is bonded or reacting on an insulator's layer, that shift instead comes from fits of ours to how tightly its structure is held, made on about 4,000 calculated states. With each face left out in turn, they miss those states' thermal part by 5% on average (about threefold in a rate at 250 °C). They're less sure in the most crowded states, and at a top that is no saddle. Every site is taken to cover 0.2 nm², to match the calculated one, to ignore its neighbours and to trap each molecule that strikes it while it's empty. Desorption follows from that by detailed balance. “At once” marks a constant over kT/h, about 10¹³ s⁻¹, where this theory fails and no spread is given. A reaction's rate is how fast an unreacted site is converted for good, if that were its only reaction. A product can fall back until its by-product leaves, or until a further step uses it up, which is assumed to take a second. Only the time that a site spends unreacted is counted, so a rate can exceed that step's. A layer's group that leaves as a molecule counts as lost only once it's in the gas. An H atom that splits off an arriving molecule on a metal is assumed not to return. The rate includes the wait for a molecule, so it can't exceed the collisions, and methods that all reach that limit may still differ on the barrier. Tunnelling, other conformers and a weakly bound molecule's free gliding are left out, so the spread isn't the whole error. These are single steps on an ideal face, and not rates of growth.", "celsius": [150, 250, 350], "pressures_Pa": {"precursor": 10, "inhibitor": 100, "co-reactant": 100}}, "surfaces": {"Cl-covered Cu": {"is": "Cu(100), with half a layer of Cl in fourfold hollows (c(2×2))", "work_function_eV": {"r²SCAN+rVV10": 5.36}}, "SiOCH": {"is": "methylated amorphous SiO₂ (a model of SiOCH), with 2.8 Si–CH₃ and 1.4 OH per nm²", "note": "This is one patch of 1.5 nm² of one glass, whose sites differ from each other and from other patches'. It has strained small rings, and hollows about 5 Å deep. Its methyls are all on top, where a real low-k film also has them inside, and often pores.", "slab's_band_edges_from_the_vacuum_eV": {"r²SCAN+rVV10": {"highest_filled": -7.73, "lowest_empty": -1.43}, "HSE06-D3(BJ)": {"highest_filled": -8.57, "lowest_empty": -1.24}}}}, "precursor_on_the_clean_surfaces": {"Cl-covered Cu": {"cell": "1.01 nm², 72 atoms before the gas, 4×4 k-points and 510 eV", "doubts": ["Some of these results are doubtful; see the notes after them."], "whole_molecule": {"held_by": "no bond or hydrogen bond, going by distances", "shortest_distances_Å": {"its H to the face's Cl": 2.76}, "bader_charge_of_the_bound_molecule_e": 0.18, "binding_energy_eV": {"r²SCAN+rVV10": -0.87, "rev-vdW-DF2": -0.81, "optB88-vdW": -1.11, "spread": "0.30 eV (34%)"}, "vibrations": "calculated", "desorption": {"log10_prefactor_per_second_at_250_C": 17.3, "log10_rate_constant_per_second": {"r²SCAN+rVV10": [8.2, 10.0, 11.1], "rev-vdW-DF2": [9.0, 10.6, 11.7], "optB88-vdW": [5.4, 7.7, 9.2], "spread": [3.6, 2.9, 2.5]}}}, "fastest_reaction_by_r²SCAN+rVV10_at_250_C": {"equation": "Ru(EtCp)₂ → C₁₄H₁₇Ru* + H*, by C–H scission, on the face's metal atoms", "doubts": ["Some of these results are doubtful; see the notes after them."], "sort": "scission of one of its C–H bonds on the face's metal atoms", "lengths_at_its_top_Å": {"C–H, parting": 2.06}, "bader_charge_of_the_gas's_atoms_at_its_end_e": 0.45, "barrier_eV": {"r²SCAN+rVV10": 2.58, "rev-vdW-DF2": 2.5, "optB88-vdW": 2.58, "spread": "0.08 eV (3%)"}, "top_eV": {"r²SCAN+rVV10": 1.7, "rev-vdW-DF2": 1.7, "optB88-vdW": 1.46, "spread": "0.24 eV (14%)"}, "reaction_energy_eV": {"r²SCAN+rVV10": 0.61, "rev-vdW-DF2": 0.69, "optB88-vdW": 0.44, "spread": "0.25 eV (41%)"}, "vibrations": "calculated", "log10_prefactor_per_second_at_250_C": 12.0, "notes_on_the_results": {"doubts": ["By r²SCAN+rVV10 at 250 °C its H could return within a second, so its rate holds only if that H is carried off.", "Its reaction energy is that of a lower form of the product, to which no way was calculated."]}}, "log10_rate_of_the_fastest_reaction_per_site_per_second": {"r²SCAN+rVV10": [-21.0, -17.3, -14.7], "rev-vdW-DF2": [-20.9, -17.2, -14.6], "optB88-vdW": [-18.2, -14.9, -12.8], "spread": [2.8, 2.4, 1.9]}, "other_reactions": [{"equation": "Ru(EtCp)₂ → Ru(EtCp)* + EtCp*", "doubts": ["Some of these results are doubtful; see the notes after them."], "r²SCAN+rVV10": {"reaction_energy_eV": 1.62}, "notes_on_the_results": {"doubts": ["At 250 °C its product mostly falls back.", "One of its bonds parts where no saddle was located, so its saddle is that of another stage.", "On its path the molecule comes near its periodic image, so the values include that contact.", "Its reaction energy is that of a lower form of the product, to which no way was calculated."]}}], "notes_on_the_results": {"doubts": ["The bound molecule comes within 2.6 Å of its periodic image, so its energy includes that contact."]}}, "SiOCH": {"cell": "1.45 nm², 109 atoms before the gas, 1×1 k-points and 540 eV", "whole_molecule": {"held_by": "no bond or hydrogen bond, going by distances", "shortest_distances_Å": {"its C to the face's H": 2.1}, "bader_charge_of_the_bound_molecule_e": 0.03, "binding_energy_eV": {"r²SCAN+rVV10": -0.84, "rev-vdW-DF2": -0.77, "optB88-vdW": -1.1, "HSE06-D3(BJ)": -0.97, "ωB97M-V": -0.9, "spread": "0.33 eV (39%)"}, "vibrations": "calculated", "desorption": {"log10_prefactor_per_second_at_250_C": 17.3, "log10_rate_constant_per_second": {"r²SCAN+rVV10": [8.6, 10.3, 11.4], "rev-vdW-DF2": [9.3, 10.9, 11.9], "optB88-vdW": [5.5, 7.8, 9.3], "HSE06-D3(BJ)": [7.0, 9.0, 10.3], "ωB97M-V": [7.8, 9.6, 10.8], "spread": [3.8, 3.1, 2.6]}}}, "fastest_reaction_by_r²SCAN+rVV10_at_250_C": {"equation": "O–H* + Ru(EtCp)₂ → O–Ru(EtCp)* + EtCpH", "doubts": ["Some of these results are doubtful; see the notes after them."], "sort": "exchange of its EtCp with the face's O–H", "lengths_at_its_top_Å": {"O–H, parting": 1.24, "H–C, forming": 1.35, "Ru–O, forming": 2.17}, "barrier_eV": {"r²SCAN+rVV10": 2.02, "rev-vdW-DF2": 1.98, "optB88-vdW": 1.91, "HSE06-D3(BJ)": 2.21, "ωB97M-V": 2.35, "spread": "0.44 eV (22%)"}, "top_eV": {"r²SCAN+rVV10": 1.18, "rev-vdW-DF2": 1.2, "optB88-vdW": 0.81, "HSE06-D3(BJ)": 1.24, "ωB97M-V": 1.44, "spread": "0.63 eV (53%)"}, "reaction_energy_with_the_by_product_in_the_gas_eV": {"r²SCAN+rVV10": 1.98, "rev-vdW-DF2": 1.89, "optB88-vdW": 1.57, "HSE06-D3(BJ)": 1.96, "ωB97M-V": 2.02, "spread": "0.45 eV (23%)"}, "desorption_barrier_of_the_by_product_eV": {"r²SCAN+rVV10": 1.73, "rev-vdW-DF2": 1.62, "optB88-vdW": 1.71, "HSE06-D3(BJ)": 1.57, "ωB97M-V": 1.57, "spread": "0.16 eV (9%)"}, "vibrations": "calculated", "log10_prefactor_per_second_at_250_C": 12.2, "notes_on_the_results": {"doubts": ["A stretch of its way has no located saddle, and a higher one may lie there."]}}, "log10_rate_of_the_fastest_reaction_per_site_per_second": {"r²SCAN+rVV10": [-18.6, -14.5, -11.5], "rev-vdW-DF2": [-17.8, -13.6, -10.9], "optB88-vdW": [-13.9, -10.6, -8.3], "HSE06-D3(BJ)": [-18.7, -14.3, -11.4], "ωB97M-V": [-19.5, -15.1, -12.5], "spread": [5.6, 4.5, 4.2]}}}, "inhibitor_on_the_clean_surfaces": {"Cl-covered Cu": {"cell": "1.01 nm², 72 atoms before the gas, 4×4 k-points and 510 eV", "whole_molecule": {"held_by": "no bond or hydrogen bond, going by distances", "shortest_distances_Å": {"its N to the face's Cl": 3.16}, "bader_charge_of_the_bound_molecule_e": 0.12, "binding_energy_eV": {"r²SCAN+rVV10": -0.58, "rev-vdW-DF2": -0.55, "optB88-vdW": -0.76, "spread": "0.21 eV (36%)"}, "vibrations": "calculated", "desorption": {"log10_prefactor_per_second_at_250_C": 16.9, "log10_rate_constant_per_second": {"r²SCAN+rVV10": [11.1, 12.3, 13.0], "rev-vdW-DF2": [11.5, 12.6, "at once"], "optB88-vdW": [9.1, 10.6, 11.6], "spread": [2.4, 2.0, null]}}}, "fastest_reaction_by_r²SCAN+rVV10_at_250_C": {"equation": "SiMe₃(NMe₂) → C₅H₁₄NSi* + H*, by C–H scission, on the face's metal atoms", "doubts": ["Some of these results are doubtful; see the notes after them."], "sort": "scission of one of its C–H bonds on the face's metal atoms", "lengths_at_its_top_Å": {"C–H, parting": 1.81}, "bader_charge_of_the_gas's_atoms_at_its_end_e": 0.45, "barrier_eV": {"r²SCAN+rVV10": 1.56, "rev-vdW-DF2": 1.51, "optB88-vdW": 1.53, "spread": "0.05 eV (3%)"}, "top_eV": {"r²SCAN+rVV10": 0.98, "rev-vdW-DF2": 0.96, "optB88-vdW": 0.77, "spread": "0.21 eV (21%)"}, "reaction_energy_eV": {"r²SCAN+rVV10": 0.21, "rev-vdW-DF2": 0.23, "optB88-vdW": 0.05, "spread": "0.18 eV (86%)"}, "vibrations": "calculated", "log10_prefactor_per_second_at_250_C": 11.4, "notes_on_the_results": {"doubts": ["By r²SCAN+rVV10 at 250 °C its H could return within a second, so its rate holds only if that H is carried off."]}}, "log10_rate_of_the_fastest_reaction_per_site_per_second": {"r²SCAN+rVV10": [-11.7, -9.6, -8.1], "rev-vdW-DF2": [-11.5, -9.4, -7.9], "optB88-vdW": [-9.2, -7.5, -6.4], "spread": [2.5, 2.1, 1.7]}, "other_reactions": [{"equation": "SiMe₃(NMe₂) → C₅H₁₄NSi* + H*, by C–H scission, with the H going to the face's Cl", "doubts": ["Some of these results are doubtful; see the notes after them."], "r²SCAN+rVV10": {"reaction_energy_eV": 0.99}, "notes_on_the_results": {"doubts": ["At 250 °C its product mostly falls back.", "Its reaction energy is that of a lower form of the product, to which no way was calculated."]}}]}, "SiOCH": {"cell": "1.45 nm², 109 atoms before the gas, 1×1 k-points and 540 eV", "whole_molecule": {"held_by": "1 hydrogen bond between its N and the face's H", "shortest_distances_Å": {"its N to the face's H": 1.68}, "bader_charge_of_the_bound_molecule_e": 0.08, "binding_energy_eV": {"r²SCAN+rVV10": -0.84, "rev-vdW-DF2": -0.79, "optB88-vdW": -0.98, "HSE06-D3(BJ)": -0.88, "ωB97M-V": -0.82, "spread": "0.19 eV (23%)"}, "vibrations": "calculated", "desorption": {"log10_prefactor_per_second_at_250_C": 18.2, "log10_rate_constant_per_second": {"r²SCAN+rVV10": [9.3, 11.0, 12.2], "rev-vdW-DF2": [9.9, 11.5, 12.6], "optB88-vdW": [7.6, 9.7, 11.0], "HSE06-D3(BJ)": [8.8, 10.6, 11.8], "ωB97M-V": [9.5, 11.2, 12.3], "spread": [2.3, 1.8, 1.6]}}}, "fastest_reaction_by_r²SCAN+rVV10_at_250_C": {"equation": "O–H* + SiMe₃(NMe₂) → O–SiMe₃* + HNMe₂", "sort": "exchange of its NMe₂ with the face's O–H", "lengths_at_its_top_Å": {"O–H, parting": 1.65, "H–N, forming": 1.05, "Si–O, forming": 2.31}, "barrier_eV": {"r²SCAN+rVV10": 0.56, "rev-vdW-DF2": 0.52, "optB88-vdW": 0.49, "HSE06-D3(BJ)": 0.58, "ωB97M-V": 0.5, "spread": "0.09 eV (16%)"}, "top_eV": {"r²SCAN+rVV10": -0.28, "rev-vdW-DF2": -0.27, "optB88-vdW": -0.49, "HSE06-D3(BJ)": -0.3, "ωB97M-V": -0.32, "spread": "0.22 eV (79%)"}, "reaction_energy_with_the_by_product_in_the_gas_eV": {"r²SCAN+rVV10": -1.0, "rev-vdW-DF2": -0.93, "optB88-vdW": -1.06, "HSE06-D3(BJ)": -1.07, "ωB97M-V": -1.02, "spread": "0.14 eV (14%)"}, "desorption_barrier_of_the_by_product_eV": {"r²SCAN+rVV10": 0.41, "rev-vdW-DF2": 0.4, "optB88-vdW": 0.57, "HSE06-D3(BJ)": 0.46, "ωB97M-V": 0.45, "spread": "0.17 eV (41%)"}, "vibrations": "calculated", "log10_prefactor_per_second_at_250_C": 11.9}, "log10_rate_of_the_fastest_reaction_per_site_per_second": {"r²SCAN+rVV10": [0.6, 0.3, 0.0], "rev-vdW-DF2": [0.5, 0.2, 0.0], "optB88-vdW": [3.0, 2.2, 1.7], "HSE06-D3(BJ)": [0.8, 0.4, 0.2], "ωB97M-V": [1.1, 0.6, 0.4], "spread": [2.5, 2.0, 1.7]}}}, "inhibitor_layers": {"Cl-covered Cu": {"no_layer": "No layer was built, since by r²SCAN+rVV10 the whole molecule leaves within a second even at 100 °C, and no reaction that was found would leave a lasting product within an hour at 1 kPa and up to 400 °C."}, "SiOCH": {"form": "a layer of SiC₃H₉ from SiMe₃(NMe₂), held by Si–O bonds, in place of some of the face's H (SiMe₃(NMe₂) + H* → SiC₃H₉* + C₂H₇N)", "doubts": ["Some of these results are doubtful; see the notes after them."], "molecules_in_the_cell": 1, "molecules_per_nm2": 0.7, "height_Å": 3.1, "bonds_to_the_face": {"Si–O": {"for_each_molecule": 1.0, "mean_Å": 1.65}}, "share_of_the_face_hidden_from_above": 0.2, "widest_opening_from_above_Å": 10.4, "face's_protons_left_in_the_cell": {"O–H": 1}, "energy_of_adding_the_first_eV": {"r²SCAN+rVV10": -1.0, "rev-vdW-DF2": -0.94, "optB88-vdW": -1.09, "HSE06-D3(BJ)": -1.1, "ωB97M-V": -1.03, "spread": "0.16 eV (16%)"}, "loss_by_H₂": {"equation": "C₃H₉Si* + H₂ → C₃H₁₀Si + H*", "top_eV": {"r²SCAN+rVV10": 2.55, "rev-vdW-DF2": 2.48, "optB88-vdW": 2.53, "HSE06-D3(BJ)": 2.57, "ωB97M-V": 2.67, "spread": "0.19 eV (7%)"}, "reaction_energy_with_the_by_product_in_the_gas_eV": {"r²SCAN+rVV10": 1.37, "rev-vdW-DF2": 1.31, "optB88-vdW": 1.5, "HSE06-D3(BJ)": 1.38, "ωB97M-V": 1.38, "spread": "0.19 eV (14%)"}, "vibrations": "calculated", "log10_rate_per_molecule_per_second": {"r²SCAN+rVV10": [-27.3, -21.4, -17.4], "rev-vdW-DF2": [-26.5, -20.7, -16.8], "optB88-vdW": [-27.1, -21.2, -17.2], "HSE06-D3(BJ)": [-27.5, -21.5, -17.5], "ωB97M-V": [-28.8, -22.6, -18.4], "spread": [2.3, 1.9, 1.6]}}, "notes_on_the_results": {"doubts": ["The layer that we call full hides 20% of the face, not counting the face's own groups, and has an opening 10.4 Å wide. One more molecule can be added, and only our criterion on its energy stops the layer there."]}}}, "precursor_on_a_full_layer": {"SiOCH": {"cell": "1.45 nm², with 121 atoms in the slab and its layer, 1×1 k-points and a cutoff of 540 eV", "whole_molecule": {"held_by": "no bond or hydrogen bond, going by distances", "shortest_distances_Å": {"its C to the face's H": 2.61}, "height_of_its_Ru_above_the_undisturbed_layer's_highest_heavy_atom_Å": 0.3, "bader_charge_of_the_bound_molecule_e": 0.01, "binding_energy_eV": {"r²SCAN+rVV10": -0.72, "rev-vdW-DF2": -0.67, "optB88-vdW": -0.98, "HSE06-D3(BJ)": -0.82, "ωB97M-V": -0.82, "spread": "0.31 eV (43%)"}, "vibrations": "estimated", "desorption": {"log10_prefactor_per_second_at_250_C": 18.2, "log10_rate_constant_per_second": {"r²SCAN+rVV10": [10.9, 12.4, "at once"], "rev-vdW-DF2": [11.6, 12.9, "at once"], "optB88-vdW": [7.9, 9.9, 11.2], "HSE06-D3(BJ)": [9.7, 11.4, 12.5], "ωB97M-V": [9.7, 11.4, 12.5], "spread": [3.7, 3.0, null]}}}, "fastest_reaction_by_r²SCAN+rVV10_at_250_C": {"equation": "O–H* + Ru(EtCp)₂ → O–Ru(EtCp)* + EtCpH", "sort": "exchange of its EtCp with the face's O–H", "lengths_at_its_top_Å": {"O–H, parting": 1.26, "H–C, forming": 1.35, "Ru–O, forming": 2.14}, "barrier_eV": {"r²SCAN+rVV10": 2.51, "rev-vdW-DF2": 2.48, "optB88-vdW": 2.36, "HSE06-D3(BJ)": 2.73, "ωB97M-V": 2.84, "spread": "0.48 eV (19%)"}, "top_eV": {"r²SCAN+rVV10": 1.79, "rev-vdW-DF2": 1.81, "optB88-vdW": 1.38, "HSE06-D3(BJ)": 1.9, "ωB97M-V": 2.01, "spread": "0.63 eV (35%)"}, "reaction_energy_with_the_by_product_in_the_gas_eV": {"r²SCAN+rVV10": 2.46, "rev-vdW-DF2": 2.47, "optB88-vdW": 2.09, "HSE06-D3(BJ)": 2.47, "ωB97M-V": 2.47, "spread": "0.38 eV (15%)"}, "desorption_barrier_of_the_by_product_eV": {"r²SCAN+rVV10": 1.43, "rev-vdW-DF2": 1.43, "optB88-vdW": 1.5, "HSE06-D3(BJ)": 1.28, "ωB97M-V": 1.28, "spread": "0.22 eV (15%)"}, "vibrations": "estimated", "log10_prefactor_per_second_at_250_C": 12.8}, "log10_rate_of_the_fastest_reaction_per_site_per_second": {"r²SCAN+rVV10": [-24.7, -19.2, -15.8], "rev-vdW-DF2": [-24.7, -19.3, -16.0], "optB88-vdW": [-20.2, -15.6, -12.7], "HSE06-D3(BJ)": [-24.8, -19.7, -16.6], "ωB97M-V": [-25.2, -20.5, -17.4], "spread": [5.0, 4.9, 4.7]}}}, "precursor_on_a_layer_with_one_molecule_missing": {"SiOCH": "The cell holds one molecule, so this is the clean surface."}, "comparison": {"about": "These are calculated steps on ideal slabs, and no forecast of whether or where a film grows, even where the methods agree. A rule that we built on such steps called 22 of 50 published cases of selective deposition rightly (44%), where always saying “no selectivity” gets 25. What follows comes from the same states as the rates above. The precursor's uptake is how often an empty site gains it for at least a second. Where the bound molecule stays that long, every collision is assumed to count, less any that a calculated saddle before that state turns back. Otherwise it's the collisions times the chance of its likeliest reaction that leaves its central atom there. It has a range where a product can fall back or carry that atom off, or where the whole molecule, if it ignored its neighbours, would fill most sites but leaves within a second, as the further step that uses that state up takes a second or no time. Where r²SCAN+rVV10 has a by-product leave within that second, its calculated exit is the further step, and gives no range. By our own criterion the inhibitor stays where a lone molecule takes the layer's form within 100 s at 100 Pa, and then can't return to the gas within a second. A form that loses an H to a metal, or an acidic one to a bare metallic nitride's N or a metal's adsorbed O (whose hop to the metal is assumed), stays instead unless it's over 0.2 eV uphill in free energy, with that H adsorbed or gone as H₂ at 0.1 Pa, and always where we lack the H's energy. The layer is then taken to be complete, unless heat removes one of its molecules, or takes one over the top of a scission on a metal (other than a β hydrogen's), within a second, which may only thin it, and the precursor then has no rate. Nor has it where a form that wouldn't last crosses such a top, or loses one of two fragments other than H, sooner than it returns to the gas. Otherwise, where no form stays the surface is taken to be clean, though a few molecules may still break there, and where only another form does, whose layer wasn't calculated, the precursor has no rate. A layer is full by our own cut-off on what a further molecule gains, and a missing molecule's site is as it was before the inhibitor came. Further bonds, cross-links and reactions of a molecule's leftover ligands are left out, and only a few sorts of loss were searched. A form that has given off a by-product is assumed not to return, though on a hydroxylated oxide it might, by taking a neighbouring OH's proton.", "the_inhibitor's_fate": {"Cl-covered Cu": {"r²SCAN+rVV10": ["doesn't stay", "doesn't stay", "doesn't stay"], "rev-vdW-DF2": ["doesn't stay", "doesn't stay", "doesn't stay"], "optB88-vdW": ["doesn't stay", "doesn't stay", "doesn't stay"]}, "SiOCH": {"note": "These leave out its decomposition, which has no calculated rate.", "r²SCAN+rVV10": ["stays", "stays", "stays"], "rev-vdW-DF2": ["stays", "stays", "stays"], "optB88-vdW": ["stays", "stays", "stays"], "HSE06-D3(BJ)": ["stays", "stays", "stays"], "ωB97M-V": ["stays", "stays", "stays"]}}, "log10_of_the_precursor's_uptake_on_Cl-covered Cu_over_that_on_SiOCH": {"without the inhibitor": {"r²SCAN+rVV10": ["-6.3 to -2.4", -2.8, -3.2], "rev-vdW-DF2": ["-6.0 to -3.1", -3.6, -3.7], "optB88-vdW": ["-7.9 to -1.3", "-4.4 to -2.0", "-4.5 to -2.5"], "spread": [1.9, 1.6, 1.3]}}, "at_250_C": {"the inhibitor": "By r²SCAN+rVV10, on Cl-covered Cu the inhibitor doesn't stay, and on SiOCH it stays. On SiOCH one more molecule would still lower the free energy, by about 0.4 eV, so a real layer may be denser, and may block better. On SiOCH the layer that we call full hides only 20% of the face, not counting any groups of the face's own. On SiOCH no rate is given for the layer's loss by heat.", "without the inhibitor": "By r²SCAN+rVV10, on Cl-covered Cu the precursor is taken up by reacting (Ru(EtCp)₂ → C₁₄H₁₇Ru* + H*, by C–H scission, on the face's metal atoms), at under 10^-10 s⁻¹. On Cl-covered Cu that reaction may have an easier way than the one that is given, so the rate may be too low. On Cl-covered Cu that holds only if the H that it loses doesn't return, which is unlikely unless it reacts further, as the step is uphill in free energy even with that H gone as H₂. On SiOCH the precursor is taken up by reacting (O–H* + Ru(EtCp)₂ → O–Ru(EtCp)* + EtCpH), at under 10^-10 s⁻¹. On SiOCH part of that reaction's way has no calculated top, so the rate may be too high. Its calculated uptake is at least tenfold faster on SiOCH by all 3 methods. It's under 10^-4 s⁻¹ on both by all 3 methods."}}, "run_times": {"about": "Measured hours of all the calculations that this pair draws on, most of which other records share. A card is a GPU.", "programs": ["dft", "dft", "PET-MAD-S 1.6.0", "simple-dftd3 1.7"], "r²SCAN+rVV10": {"core_hours": 3047.04, "card_hours": 0.04}, "rev-vdW-DF2": {"core_hours": 173.14}, "optB88-vdW": {"core_hours": 185.19}, "HSE06-D3(BJ)": {"core_hours": 0.42, "card_hours": 0.15}, "ωB97M-V": {"core_hours": 1.03, "card_hours": 0.32}, "searches, and other runs": {"core_hours": 484.36, "card_hours": 0.11}}}